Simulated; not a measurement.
{"formula": "ScZr2Ir3", "space_group": "P-3m1", "property": "optical response and colour of a metal", "method": {"name": "r²SCAN", "program": "dft", "known_error": "In our tests on 21 metals, its reflectance near 633 nm missed the measured one by 4 percentage points in the median, but by 19 to 28 in copper, TiN and AuAl₂, and in an earlier test by 38 in VN."}, "notes": ["The spectrum is that of independent particles, without local fields or spin–orbit coupling. The free electrons' damping isn't calculated, but taken as 0.1 eV. The transitions between bands are smeared by 0.1 eV, and their lifetimes, which would smooth peaks and dips, are left out.", "A reflectance is a flat surface's at normal incidence, and the colour is that of its mirror reflection in daylight. They and ε are means over polarisations. The film is free-standing and has that mean ε, and the sunlight is AM1.5G. The sphere is far smaller than the wavelength, and a value for a range is a mean over photon energy. The dip is the lowest clear local minimum from 390 to 750 nm, and its place is only rough.", "The lowest plasmon is taken as the first energy at which ε₁ rises through zero with an ε₂ under 2, or under 5 if that zero is sharp. The strongest peak of energy loss can lie far higher. Over 8 eV ε₁ often grazes zero, so the plasmon can be many eV wide, and another zero could have counted. Its energy hasn't been tested against measurement."], "structure": {"cell": {"a": 4.629, "c": 5.667}, "sites": [["Sc", "1a", 0, 0, 0], ["Zr", "2d", "1/3", "2/3", 0.3271], ["Ir", "1b", 0, 0, 0.5], ["Ir", "2d", "1/3", "2/3", 0.8278]], "relaxed_in": "r²SCAN", "starting_structure": "a calculated one from the Alexandria database"}, "values": {"unscreened_plasma_energy_of_free_electrons_eV": 6.28, "least_unscreened_plasma_energy_over_polarisations_eV": 6.23, "polarisation_of_plasmon_and_onset": "none, as they are those of the mean ε", "lowest_plasmon_eV": 13.95, "interband_onset_eV": null, "reflectance_percent": {"450 nm": 36, "550 nm": 34, "633 nm": 46, "650 nm": 49}, "permittivity_at_633_nm": {"ε1": -2.1, "ε2": 8.7}, "dip_in_reflectance": {"wavelength_nm": 530, "reflectance_percent": 34}, "interband_ε2": {"0.5 eV": 50, "0.75 eV": 25, "1 eV": 15, "1.25 eV": 14, "1.5 eV": 9.7, "2 eV": 8.0, "3 eV": 12, "5 eV": 14}, "plasmonic_quality_−ε1/ε2_at_633_nm": 0.24, "colour_CIELAB": {"L*": 66, "a*": 9, "b*": 0, "C*": 9}, "sunlight_absorbed_by_an_opaque_piece_percent": 40, "daylight_through_a_10_nm_film_percent": 46, "width_of_hyperbolic_range_eV": 0.0, "absorption_of_a_small_sphere_in_water_um2_per_um3": {"400 to 700 nm": 17, "700 to 1350 nm": 6.9}, "mean_interband_ε2_from_800_to_2500_nm": 20}, "ground_state": {"method": "r²SCAN", "program": "dft", "energy_above_hull_meV_per_atom": 84, "magnetic_order": "none"}, "notes_on_the_results": {"notes": ["The free electrons' plasma energy is 6.28 eV (6.3 across c and 6.2 along c). The mean ε₁ first rises through zero at 2.08 eV, but with an ε₂ of 8.1 that is too damped to count as a plasmon. The lowest zero that is sharp, or has little loss, is the plasmon at 13.95 eV.", "Up to 8 eV, the mean ε₂ of the transitions between bands has a local peak of 23 at 4.2 eV. It is already over 1 at 0.3 eV, the lowest energy that is looked at, so no onset is given. A clear window, in which it stays under 1 just above the plasmon, is looked for only where the plasmon lies under 5 eV.", "Between 0.5 and 5 eV, a small sphere of it in water absorbs with its most prominent peak at 2.00 eV, where its cross-section for each volume is 24 μm² per μm³ and ε is −1.4 + 8.3i for the polarisation that absorbs most. By 5 eV that cross-section has risen further, to 39. The sphere's plasmon needs ε₁ near −3.5 and a small ε₂."]}, "run_times": {"this_property": ["r²SCAN single point with independent-particle optics (6 atoms, 800 k-points, 107 bands, k·p interpolation between the k-points): 99 s on 4 vCPUs (Intel Xeon)."]}}